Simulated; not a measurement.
{"material": "amorphous SiO₂/largely crystalline HfO₂ with an oxide layer of 50% Ge and 50% La, at 3.6×10¹⁴ cations/cm²", "family": "thinner and thicker dipole layers between amorphous silica and largely crystalline hafnia", "design": {"dopant": "La", "codopant": "Ge", "share": 50, "cations": 4}, "added_cations_1e14_per_cm2": {"Ge": 1.81, "La": 1.81}, "method": "Learned potentials made this structure. NEP89 quenched the two films, and PET-MAD relaxed them, and then, with every mass set to 25 u, melted the middle of the stack at 5000 K, held it at 3200 K for 4.5 ps, cooled it to 1400 K in 9 ps and then to 100 K, and relaxed it. r²SCAN at 500 eV (PAW, Γ point, dipole correction) then relaxed it for up to 12 steps, towards 0.12 eV/Å. Atoms tagged 0 stayed where the potentials put them, and those tagged 2 moved as one body. The undoped stacks' and crystalline oxides' values were calculated beforehand in the DFT code, with the same PAW files. A threshold shift is the vacuum step of a blank, which is the same stack with a layer of HfO₂, less this stack's. The blank's layer has as many cations as this one. What HSE06 adds to the blank is taken from a blank with eight. No cell was tested for whether bonds still join the silica to the hafnia.", "check_against_measurements": "At this dose the method failed its check. With La, Al and Y, mean shifts from the blank were 0.165 V off, where predicting no shift gives 0.166, though the three came out in the measured order. From the stack with no layer, which wasn't the check's zero, they were 0.05 V off. The measured values were interpolated or scaled from other doses, and the other elements and quantities are unchecked at this one. No measured shift was compared for Ge. Measured with La alone, in other stacks: −55 mV for each 10¹⁴/cm² (Suarez-Segovia et al., IEEE Electron Device Letters), and −0.35 V from a cap of unknown dose (Sato et al., VLSI Symposium 2008).", "limits": "There is no silicon channel, gate metal or fixed charge, and the layer was put at the interface by hand. The potentials have no explicit long-range electrostatics. PET-MAD's energies favour large dipoles more than r²SCAN's do, so it probably exaggerates differences between layers. The slab's free faces can set its gap. The melt's height is fixed by an assumed volume for each oxide, which the added thickness mostly repeats.", "note": "This is one small glass. Its step scatters from glass to glass by 0.6 to 1.2 V, depending on the layer, so only the mean of many is a prediction. A state's shares are as the DFT code divides it among the atoms, and another division would give other shares.", "zero_of_the_shifts": "The blank only adds HfO₂ to HfO₂, which should shift nothing, yet its vacuum step lies 0.21 ± 0.05 V from that of the stack with no layer, for an unknown cause. So the zero of these shifts is unsure by about that much, and those from the blank were mostly more negative than the measured ones.", "threshold_shift_of_all_cells_V": {"mean": -0.225, "standard_error": 0.069, "cells": 127, "mean_from_the_stack_with_no_layer": -0.007}, "r2SCAN": {"vacuum_step_hafnia_less_silica_eV": -0.605, "slab_gap_eV": 3.548, "highest_filled_state_shares": {"O": 0.94, "Si": 0.0, "Hf": 0.05, "La": 0.0, "Ge": 0.0}, "lowest_empty_state_shares": {"O": 0.08, "Si": 0.0, "Hf": 0.04, "La": 0.87, "Ge": 0.0}, "threshold_shift_V": -0.072, "largest_force_left_eV_per_angstrom": 0.084, "dopants": {"Ge": {"effective_coordination_number": 3.93, "oxygen_bond_angstrom": 1.753, "share_of_its_oxygens_on_Si": 0.5, "share_of_its_oxygens_on_Hf": 0.38}, "La": {"effective_coordination_number": 4.78, "oxygen_bond_angstrom": 2.446, "share_of_its_oxygens_on_Si": 0.45, "share_of_its_oxygens_on_Hf": 0.82}}, "Si_O_Si_bridges": 41, "oxygens_on_one_Si": 14, "O_O_bonds": 0}, "structure_from_the_learned_potentials": {"cell_angstrom": [10.5, 10.5, 28.0], "elements": "O Si O Si O O O O O O Si O Si O O O O Si O Si O O O Si O O Si O O O O Si Si Si O O Si O Si O O O O O O O Si Si Si O Si O Si Si O Si O O O O Si O Si Si O O O O O O Si O O Hf O O O O O O O Hf O O Hf O O Hf Hf Hf Hf O O O O O Hf O O O O O Hf O Hf Hf Hf O Hf O Hf Hf O O O Hf O Hf Hf O O O O Hf O O O O O O Hf O O Hf O O Hf O O Hf Hf O O O La O Ge O La O Ge O O O O", "tags": "10001100010110110101101110011001111100011100111000100111100001000000010011211212221112221112221121211221212112211211211221221222211222112112221111111111111", "positions_angstrom": [[0.898, 3.264, 10.337], [8.499, 0.38, 6.534], [6.005, 5.307, 8.126], [9.253, 5.872, 7.069], [10.323, 4.641, 15.074], [7.239, 3.58, 9.726], [2.183, 1.842, 8.315], [8.112, 10.235, 7.977], [0.698, 2.908, 6.395], [6.464, 8.966, 9.416], [9.8, 2.844, 7.242], [10.176, 5.76, 10.502], [0.954, 1.901, 9.437], [5.594, 0.103, 7.508], [1.67, 4.939, 12.078], [8.32, 8.61, 15.358], [1.512, 9.627, 7.984], [6.696, 8.265, 10.836], [10.091, 1.973, 8.578], [9.392, 7.097, 9.952], [5.016, 3.261, 10.352], [7.318, 10.379, 5.522], [6.522, 0.99, 9.83], [2.35, 5.987, 13.079], [8.093, 3.686, 14.376], [7.854, 5.862, 6.237], [1.434, 7.113, 6.22], [5.482, 0.892, 16.174], [2.935, 8.353, 9.902], [1.994, 0.681, 5.954], [9.397, 4.352, 7.608], [0.122, 9.869, 11.182], [9.678, 9.275, 15.931], [0.357, 4.478, 11.285], [1.181, 9.444, 12.332], [5.273, 7.564, 11.121], [5.011, 2.874, 6.319], [5.503, 6.865, 6.019], [4.252, 7.87, 6.027], [7.949, 7.243, 10.735], [1.299, 6.736, 14.035], [9.308, 0.086, 11.873], [9.069, 6.907, 8.333], [4.816, 9.271, 5.311], [10.189, 8.512, 10.328], [3.044, 7.075, 12.142], [9.704, 3.569, 14.023], [2.5, 8.381, 8.375], [2.096, 2.129, 6.71], [8.59, 2.023, 6.512], [3.776, 8.177, 11.271], [5.71, 4.23, 5.738], [5.738, 3.947, 9.003], [2.552, 9.856, 13.136], [9.834, 3.934, 12.439], [6.488, 2.413, 10.594], [0.538, 9.601, 15.011], [1.685, 7.072, 7.84], [0.053, 6.23, 6.101], [9.991, 10.393, 6.228], [1.025, 9.971, 6.454], [3.754, 9.644, 12.014], [6.66, 10.376, 8.69], [6.28, 5.552, 6.526], [3.852, 8.416, 7.494], [5.303, 1.534, 5.437], [3.381, 3.003, 6.285], [5.571, 2.79, 7.864], [1.128, 8.597, 5.625], [0.863, 0.549, 10.331], [5.718, 0.02, 5.885], [2.946, 6.941, 5.534], [1.204, 5.288, 18.946], [6.419, 7.615, 18.768], [6.328, 9.215, 20.869], [6.485, 6.269, 17.308], [10.234, 2.095, 14.4], [6.326, 3.969, 20.87], [4.513, 4.466, 16.586], [8.079, 3.642, 22.681], [8.078, 8.894, 22.682], [4.576, 5.083, 21.164], [2.368, 0.813, 13.849], [1.556, 7.947, 18.79], [9.94, 1.083, 18.545], [9.827, 9.217, 20.866], [1.085, 1.2, 22.629], [8.077, 10.332, 21.156], [1.765, 7.859, 15.584], [3.975, 2.354, 16.511], [0.769, 4.441, 16.95], [9.83, 1.242, 20.675], [4.579, 1.2, 22.628], [2.825, 3.97, 20.871], [4.938, 2.518, 18.251], [3.433, 5.186, 13.972], [4.579, 10.33, 21.157], [8.053, 0.441, 18.984], [1.076, 3.64, 22.689], [1.039, 10.49, 18.998], [8.399, 7.9, 18.784], [6.328, 6.493, 20.679], [2.827, 7.746, 22.26], [7.786, 4.878, 19.125], [2.827, 2.494, 22.256], [1.18, 1.158, 15.41], [9.828, 2.496, 22.257], [4.56, 5.208, 19.082], [2.87, 9.599, 18.39], [1.073, 8.894, 22.683], [1.077, 5.081, 21.163], [10.17, 7.042, 18.657], [9.677, 0.229, 16.685], [2.83, 1.247, 20.669], [7.016, 1.942, 12.063], [3.002, 6.483, 18.509], [4.573, 3.64, 22.684], [6.177, 4.339, 18.198], [6.94, 2.238, 15.127], [9.831, 3.966, 20.87], [8.07, 1.204, 22.626], [4.367, 7.924, 18.99], [1.084, 6.453, 22.633], [1.076, 10.333, 21.156], [10.429, 8.04, 16.728], [2.832, 6.496, 20.676], [2.826, 9.221, 20.874], [9.827, 6.492, 20.679], [8.079, 6.452, 22.634], [2.074, 6.068, 16.655], [6.19, 0.817, 18.286], [6.326, 1.243, 20.67], [4.579, 8.89, 22.682], [6.328, 7.744, 22.261], [7.18, 2.747, 17.03], [0.064, 2.701, 17.696], [9.828, 7.749, 22.258], [4.541, 0.007, 19.061], [6.297, 9.303, 17.523], [6.326, 2.495, 22.254], [8.079, 5.082, 21.161], [4.578, 6.45, 22.638], [2.7, 0.652, 16.866], [7.361, 0.47, 14.197], [5.607, 9.12, 15.446], [3.079, 8.87, 14.329], [7.701, 0.321, 12.484], [6.853, 9.349, 12.062], [8.271, 6.156, 15.604], [6.075, 6.079, 14.632], [4.852, 4.897, 14.905], [3.317, 8.415, 16.796], [2.104, 2.996, 15.958], [5.177, 3.077, 14.684], [9.666, 5.617, 17.349]]}, "structure_after_r2SCAN": {"cell_angstrom": [10.5, 10.5, 28.0], "elements": "O Si O Si O O O O O O Si O Si O O O O Si O Si O O O Si O O Si O O O O Si Si Si O O Si O Si O O O O O O O Si Si Si O Si O Si Si O Si O O O O Si O Si Si O O O O O O Si O O Hf O O O O O O O Hf O O Hf O O Hf Hf Hf Hf O O O O O Hf O O O O O Hf O Hf Hf Hf O Hf O Hf Hf O O O Hf O Hf Hf O O O O Hf O O O O O O Hf O O Hf O O Hf O O Hf Hf O O O La O Ge O La O Ge O O O O", "tags": "10001100010110110101101110011001111100011100111000100111100001000000010011211212221112221112221121211221212112211211211221221222211222112112221111111111111", "positions_angstrom": [[0.874, 3.254, 10.296], [8.499, 0.38, 6.534], [6.005, 5.307, 8.126], [9.253, 5.872, 7.069], [10.217, 4.586, 14.938], [7.238, 3.562, 9.705], [2.183, 1.842, 8.315], [8.112, 10.235, 7.977], [0.698, 2.908, 6.395], [6.449, 8.953, 9.388], [9.8, 2.844, 7.242], [10.118, 5.74, 10.478], [0.951, 1.884, 9.431], [5.594, 0.103, 7.508], [1.593, 4.888, 12.018], [8.159, 8.52, 15.162], [1.512, 9.627, 7.984], [6.67, 8.267, 10.818], [10.091, 1.973, 8.578], [9.36, 7.087, 9.947], [5.015, 3.279, 10.349], [7.318, 10.379, 5.522], [6.51, 0.989, 9.824], [2.248, 5.953, 13.004], [7.96, 3.649, 14.309], [7.854, 5.862, 6.237], [1.434, 7.113, 6.22], [5.301, 0.801, 16.001], [2.934, 8.364, 9.896], [1.994, 0.681, 5.954], [9.397, 4.352, 7.608], [0.089, 9.851, 11.125], [9.501, 9.173, 15.77], [0.278, 4.438, 11.24], [1.121, 9.389, 12.276], [5.25, 7.568, 11.127], [5.011, 2.874, 6.319], [5.503, 6.865, 6.019], [4.252, 7.87, 6.027], [7.919, 7.237, 10.727], [1.153, 6.72, 13.892], [9.273, 0.089, 11.763], [9.069, 6.907, 8.333], [4.816, 9.271, 5.311], [10.161, 8.498, 10.276], [3.006, 7.01, 12.073], [9.56, 3.504, 13.926], [2.5, 8.381, 8.375], [2.096, 2.129, 6.71], [8.59, 2.023, 6.512], [3.744, 8.159, 11.277], [5.71, 4.23, 5.738], [5.738, 3.947, 9.003], [2.451, 9.818, 13.123], [9.721, 3.871, 12.344], [6.477, 2.415, 10.591], [0.385, 9.507, 14.902], [1.685, 7.072, 7.84], [0.053, 6.23, 6.101], [9.991, 10.393, 6.228], [1.025, 9.971, 6.454], [3.701, 9.613, 12.043], [6.66, 10.376, 8.69], [6.28, 5.552, 6.526], [3.852, 8.416, 7.494], [5.303, 1.534, 5.437], [3.381, 3.003, 6.285], [5.571, 2.79, 7.864], [1.128, 8.597, 5.625], [0.873, 0.524, 10.303], [5.718, 0.02, 5.885], [2.946, 6.941, 5.534], [0.995, 5.174, 18.809], [6.21, 7.5, 18.647], [6.107, 9.122, 20.731], [6.279, 6.182, 17.177], [10.072, 2.023, 14.297], [6.104, 3.875, 20.733], [4.406, 4.355, 16.443], [7.857, 3.549, 22.544], [7.857, 8.8, 22.544], [4.355, 4.99, 21.026], [2.241, 0.743, 13.867], [1.32, 7.85, 18.635], [9.711, 0.988, 18.419], [9.605, 9.123, 20.728], [0.863, 1.107, 22.491], [7.855, 10.238, 21.018], [1.57, 7.756, 15.504], [3.808, 2.26, 16.351], [0.594, 4.337, 16.821], [9.609, 1.149, 20.537], [4.357, 1.107, 22.49], [2.603, 3.876, 20.733], [4.729, 2.409, 18.1], [3.281, 5.157, 13.943], [4.357, 10.237, 21.019], [7.836, 0.331, 18.841], [0.854, 3.547, 22.551], [0.802, 10.403, 18.866], [8.191, 7.808, 18.652], [6.106, 6.399, 20.541], [2.605, 7.653, 22.123], [7.58, 4.812, 18.989], [2.605, 2.4, 22.118], [0.96, 1.091, 15.397], [9.606, 2.403, 22.119], [4.349, 5.109, 18.941], [2.648, 9.526, 18.295], [0.851, 8.8, 22.545], [0.856, 4.988, 21.026], [9.944, 6.924, 18.522], [9.513, 0.105, 16.561], [2.608, 1.153, 20.531], [7.001, 1.937, 12.051], [2.802, 6.402, 18.399], [4.352, 3.547, 22.547], [5.97, 4.235, 18.072], [6.812, 2.166, 15.034], [9.609, 3.872, 20.732], [7.849, 1.11, 22.488], [4.152, 7.831, 18.886], [0.862, 6.36, 22.495], [0.854, 10.239, 21.018], [10.195, 7.896, 16.56], [2.61, 6.403, 20.539], [2.604, 9.128, 20.736], [9.605, 6.399, 20.541], [7.858, 6.359, 22.496], [1.896, 5.968, 16.534], [5.978, 0.694, 18.138], [6.104, 1.15, 20.532], [4.357, 8.797, 22.544], [6.107, 7.651, 22.123], [7.005, 2.627, 16.945], [-0.108, 2.528, 17.442], [9.606, 7.655, 22.12], [4.329, -0.084, 18.93], [6.077, 9.194, 17.412], [6.104, 2.402, 22.116], [7.858, 4.989, 21.024], [4.356, 6.356, 22.5], [2.512, 0.562, 16.781], [7.396, 0.449, 14.156], [5.287, 8.946, 15.359], [2.943, 8.769, 14.276], [7.699, 0.314, 12.453], [6.832, 9.363, 12.016], [8.126, 6.12, 15.46], [5.92, 6.042, 14.494], [4.746, 4.812, 14.772], [3.12, 8.324, 16.706], [1.946, 2.921, 15.843], [5.079, 3.023, 14.495], [9.468, 5.488, 17.217]]}, "run_times": ["melt and quench of 2 cells with the learned potential PET-MAD, 64 runs (155 atoms): 2,180 to 5,433 s each on 4 vCPUs (AMD EPYC, Intel Xeon).", "r²SCAN relaxation, 128 runs (155 atoms): 104 to 811 s each on 16 vCPUs (AMD EPYC, Intel Xeon).", "HSE06 single point, 4 runs (155 atoms): 494 to 588 s each on 16 vCPUs (AMD EPYC)."]}